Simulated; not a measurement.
{"formula": "AgAlTe2", "space_group": "I-42d", "property": "quasiparticle band gap", "method": {"name": "G₀W₀ from r²SCAN with the DFT code's correction for the incomplete basis, without phonons or spin–orbit coupling, but for the values that name the coupling", "program": "The DFT code, with the basis correction from", "known_error": "In our tests on 29 compounds of Ag, G₀W₀ from r²SCAN with the basis correction and the self-energy's diagonal alone missed 16 measured band gaps by 0.2 eV on average (by 7% in the median) and by 0.4 at worst, and was too wide in 4 and too narrow in 12. It lay from 0.27 eV below to 0.70 eV above the 13 measured optical gaps, which excitons can lower, and differed from them by 9% in the median. Spin–orbit coupling was included in those tests."}, "notes": ["For the gap with spin–orbit coupling, each band edge is moved as the coupling moves it in r²SCAN."], "values": {"band_gap_eV": 2.39, "gap_type": "direct", "valence_top_at": "Γ", "conduction_bottom_at": "Γ", "least_direct_gap_eV": 2.39, "numerical_error_eV": 0.25, "quasiparticle_weight_at_valence_top": 0.78, "quasiparticle_weight_at_conduction_bottom": 0.8, "gap_between_the_same_states_in_r²SCAN_eV": 1.75, "gap_between_the_same_states_with_bare_exchange_eV": 7.6, "band_gap_with_spin_orbit_eV": 2.23, "least_direct_gap_with_spin_orbit_eV": 2.23}, "measured": ["The measured band gap is 2.27 eV, at room temperature, taken here to be of the form with space group I-42d (quoted by Uruno, thesis, 2017).", "A measured gap includes the effects of vibrations and of spin–orbit coupling, which usually narrow it, and an optical one is lower again by the exciton's binding. Where the gap is indirect, a value that isn't said to be direct or indirect may be the lowest direct gap.", "Measured: band gap 2.35 eV (chalcopyrite).", "Measured: band gap 2.2 eV (chalcopyrite).", "Measured: band gap 2.3 eV.", "Measured: band gap 2.27 eV (chalcopyrite, direct)."], "structure": {"cell": {"a": 6.346, "c": 12.017}, "sites": [["Ag", "4a", 0, 0, 0], ["Al", "4b", 0, 0, 0.5], ["Te", "8d", 0.2708, 0.25, 0.125]], "relaxed_in": "r²SCAN+rVV10", "starting_structure": "a measured one from the Crystallography Open Database"}, "ground_state": {"method": "r²SCAN+rVV10", "program": "dft", "energy_above_hull_meV_per_atom": 0, "band_gap_eV": 1.71, "band_gap_with_spin_orbit_eV": 1.55, "magnetic_order": "none"}, "notes_on_the_results": {"notes": ["G₀W₀ starts from r²SCAN without rVV10, whose gap on this structure is 1.75 eV.", "On 32 k-points, with the screening and the empty bands cut off at 100 eV, G₀W₀'s gap is an unconverged 2.25 eV between the final edge states. Extrapolating the mesh, from 16 and 32 points, changes that by 0.00 eV. The DFT code's own correction for the incomplete basis, taken from two further runs on that finer mesh, one without it and one with it and with the program's own choice of bands and screening cutoff, changes it by +0.14 eV. The numerical error is about ±0.25 eV, mostly from the basis. The basis's share of that error isn't measured for this crystal, but is taken as 40% of the correction, and at least 0.25 eV.", "The compact d levels of Ag converge very slowly with the basis in GW, so where they form a band edge, the gap rests on the DFT code's correction for that basis, and may be off by a few tenths of an eV.", "As is usual, this G₀W₀ takes only the self-energy's diagonal, and linearises the quasiparticle equation. The weights Z are from the runs without the basis correction.", "The DFT code gives the quasiparticle levels and their correction for the basis, and our own scripts extrapolate them in k-points and interpolate them onto a denser mesh of k-points."]}, "run_times": {"this_property": ["G₀W₀@r²SCAN quasiparticle energies with their ground state, 2 runs (8 atoms, 603 bands, 100 eV screening cutoff): 2.6 min (16 k-points) and 6.4 min (32 k-points) on 4 vCPUs (AMD EPYC).", "r²SCAN+rVV10 single point with band energies, 2 runs (8 atoms, 36 k-points): 13 s (bands at 5 k-points) and 14 s (bands at 1 k-point) on 4 vCPUs (AMD EPYC).", "G₀W₀@r²SCAN quasiparticle energies without the basis correction, with their ground state (8 atoms, 32 k-points, 603 bands, 100 eV screening cutoff): 47 s on 4 vCPUs (Intel Xeon).", "G₀W₀@r²SCAN quasiparticle energies with the basis correction, with their ground state (8 atoms, 32 k-points, 364 bands, 100 eV screening cutoff): 37 s on 4 vCPUs (Intel Xeon).", "r²SCAN single point, 2 runs (8 atoms): 8 s (36 k-points) and 14 s (147 k-points) on 4 vCPUs (Intel Xeon).", "r²SCAN single point with band energies, 3 runs (8 atoms, 36 k-points): from 6 s (bands at 1 k-point) to 27 s (bands at 49 k-points) on 4 vCPUs, summing to 44 s.", "r²SCAN+SOC single point with band energies (8 atoms, 36 k-points, with a search for the band edges): 59 s on 16 vCPUs (Intel Xeon).", "Together these used 64 vCPU-minutes."]}}